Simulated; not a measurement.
{"material": "amorphous SiO₂/largely crystalline HfO₂ with an oxide layer of 50% Dy and 50% Pr", "family": "dipole layers between amorphous silica and largely crystalline hafnia", "design": {"dopant": "Pr", "codopant": "Dy", "share": 50}, "added_cations_1e14_per_cm2": {"Dy": 3.63, "Pr": 3.63}, "method": "Learned potentials made this structure. NEP89 quenched the two films, and PET-MAD relaxed them, and then, with every mass set to 25 u, melted the middle of the stack at 5000 K, held it at 3200 K for 4.5 ps, cooled it to 1400 K in 9 ps and then to 100 K, and relaxed it. r²SCAN in our DFT code at 500 eV (PAW, Γ point, dipole correction) then relaxed it for up to 12 steps, towards 0.12 eV/Å. Atoms tagged 0 stayed where the potentials put them, and those tagged 2 moved as one body. The undoped stacks' and crystalline oxides' values were calculated beforehand in our DFT code, with the same PAW files. A threshold shift is the vacuum step of a blank, which is the same stack with a layer of HfO₂, less this stack's. The learned potential is poor for open 4f shells, so it melted Y in place of Dy, and only the DFT relaxation tells the two apart. There Dy is trivalent, with its 4f electrons held in the core, so their levels are left out of the gap. The learned potential is poor for open 4f shells, so it melted La in place of Pr, and only the DFT relaxation tells the two apart. There Pr is trivalent, with its 4f electrons held in the core, so their levels are left out of the gap.", "check_against_measurements": "This method missed its check: for six elements, differences between mean shifts were 0.32 V off, where 0.25 was allowed and predicting no change gives 0.44. That supports a large change's direction, and not its size. The other quantities are unchecked. Measured with Dy alone, in other stacks: about −0.25 V from a 1 nm cap, of which an unknown share reached the interface (Van Elshocht et al., Journal of Vacuum Science and Technology B 27, 209, 2009). No measured shift was compared for Pr.", "limits": "There is no silicon channel, gate metal or fixed charge, and the layer was put at the interface by hand. The potentials have no explicit long-range electrostatics. PET-MAD's energies favour large dipoles more than r²SCAN's do, so it probably exaggerates differences between layers. The slab's free faces can set its gap. The melt's height is fixed by an assumed volume for each oxide, which the added thickness mostly repeats.", "note": "This is one small glass. Its step scatters from glass to glass by 0.6 to 1.2 V, depending on the layer, so only the mean of many is a prediction. A state's shares are as our DFT code divides it among the atoms, and another division would give other shares.", "caution": "Some of these results are doubtful; see the notes after them.", "zero_of_the_shifts": "The blank only adds HfO₂ to HfO₂, which should shift nothing, yet its vacuum step lies 0.26 ± 0.05 V from that of the stack with no layer, for an unknown cause. So the zero of these shifts is unsure by about that much, and those from the blank were mostly more negative than the measured ones.", "threshold_shift_of_all_cells_V": {"mean": -0.549, "standard_error": 0.068, "cells": 128, "mean_from_the_stack_with_no_layer": -0.284}, "r2SCAN": {"vacuum_step_hafnia_less_silica_eV": -1.22, "slab_gap_eV": 4.112, "highest_filled_state_shares": {"O": 0.95, "Si": 0.0, "Hf": 0.04, "Dy": 0.0, "Pr": 0.0}, "lowest_empty_state_shares": {"O": 0.4, "Si": 0.0, "Hf": 0.59, "Dy": 0.0, "Pr": 0.0}, "threshold_shift_V": -0.046, "largest_force_left_eV_per_angstrom": 0.105, "dopants": {"Dy": {"effective_coordination_number": 4.66, "oxygen_bond_angstrom": 2.207, "share_of_its_oxygens_on_Si": 0.56, "share_of_its_oxygens_on_Hf": 0.38}, "Pr": {"effective_coordination_number": 5.98, "oxygen_bond_angstrom": 2.445, "share_of_its_oxygens_on_Si": 0.42, "share_of_its_oxygens_on_Hf": 0.67}}, "Si_O_Si_bridges": 42, "oxygens_on_one_Si": 13, "O_O_bonds": 0}, "structure_from_the_learned_potentials": {"cell_angstrom": [10.5, 10.5, 29.0], "elements": "O O Si O O O O O O Si Si O Si Si Si O O O Si O O O Si O O O Si Si O O Si O O O Si O Si O O Si O O O O O Si O Si O Si Si O O Si Si Si O O O O O Si O O O O Si Si O O O O Hf O O Hf Hf O O Hf O O O Hf O O O O O O O O O Hf O O O Hf Hf O O Hf O Hf O O Hf O Hf O Hf O O O Hf O Hf Hf O O O O O Hf Hf O Hf Hf Hf Hf O O O O O O Hf O O O O Hf O O O Dy O Dy O O Dy O Pr O O O Dy O Pr Pr O O Pr O", "tags": "01111011100000101111101111100001011011100010001001100011011011101101010121122121111122211211222211222111122221212111122222112112111111221122222211111111111111111111", "positions_angstrom": [[4.499, 5.243, 7.898], [0.856, 0.621, 10.512], [6.124, 2.715, 13.345], [2.262, 5.302, 11.832], [0.769, 6.912, 10.33], [5.368, 9.921, 7.728], [6.26, 4.266, 12.958], [6.107, 6.776, 9.286], [7.516, 5.185, 10.827], [0.792, 3.009, 8.549], [7.914, 2.068, 6.274], [8.447, 5.785, 8.408], [2.76, 0.124, 5.534], [0.438, 2.083, 5.764], [7.64, 6.332, 9.684], [2.792, 8.955, 5.121], [2.202, 2.386, 9.312], [8.604, 7.495, 10.233], [10.133, 6.094, 13.935], [5.764, 6.67, 12.199], [10.112, 8.853, 11.819], [0.823, 3.657, 5.379], [2.246, 6.68, 11.008], [6.534, 1.849, 12.067], [2.439, 7.935, 12.048], [8.757, 1.07, 11.017], [1.301, 0.403, 15.124], [3.788, 9.513, 7.922], [1.086, 4.467, 7.83], [6.609, 2.054, 5.269], [2.963, 7.455, 5.951], [3.427, 6.725, 9.88], [4.731, 3.863, 5.644], [7.064, 9.788, 11.959], [4.719, 5.87, 9.384], [4.02, 1.155, 5.115], [3.675, 1.09, 13.115], [9.665, 6.377, 12.398], [4.505, 2.464, 13.581], [8.201, 5.135, 6.951], [9.337, 1.757, 5.521], [6.716, 5.608, 6.382], [0.116, 2.456, 12.34], [8.079, 3.522, 6.978], [2.84, 0.066, 7.153], [6.01, 0.874, 8.144], [5.002, 4.742, 10.541], [5.057, 2.26, 5.802], [9.622, 5.495, 6.18], [10.228, 1.746, 10.918], [7.172, 0.672, 11.144], [3.342, 8.028, 7.428], [1.396, 0.926, 5.074], [5.08, 5.308, 6.369], [2.414, 0.945, 10.11], [6.112, 5.222, 11.667], [7.493, 1.018, 7.465], [3.151, 1.299, 11.592], [7.124, 1.239, 17.955], [1.676, 6.366, 5.968], [4.506, 10.351, 13.57], [2.089, 8.21, 13.623], [10.165, 2.88, 9.697], [4.261, 6.503, 5.571], [3.278, 10.177, 9.453], [0.876, 7.176, 14.185], [0.707, 5.04, 6.318], [9.95, 7.429, 11.14], [0.707, 1.94, 7.346], [1.38, 9.688, 13.814], [5.08, 1.998, 7.415], [6.32, 0.831, 9.741], [9.064, 4.748, 22.387], [4.983, 2.191, 19.698], [5.77, 10.265, 20.221], [3.813, 2.161, 23.493], [7.313, 2.162, 23.495], [7.034, 8.606, 14.769], [5.562, 6.11, 23.868], [3.784, 7.28, 19.779], [5.474, 6.806, 16.167], [4.005, 5.741, 18.559], [9.217, 4.956, 20.251], [7.268, 8.854, 19.642], [0.309, 8.884, 22.111], [9.065, 3.306, 23.917], [3.812, 8.884, 22.108], [7.379, 3.518, 19.181], [8.722, 10.319, 20.176], [3.817, 6.162, 21.909], [2.642, 7.191, 16.745], [8.718, 7.452, 19.816], [7.307, 8.882, 22.11], [9.057, 9.996, 22.394], [7.311, 6.164, 21.909], [9.058, 0.862, 23.867], [1.348, 1.8, 16.248], [0.0, 6.556, 19.893], [5.56, 10.0, 22.397], [7.317, 3.633, 22.101], [2.062, 3.303, 23.911], [0.603, 0.72, 19.82], [2.277, 1.948, 19.509], [3.893, 5.594, 16.492], [5.005, 3.74, 16.55], [0.313, 6.164, 21.908], [5.565, 4.75, 22.386], [5.561, 0.865, 23.874], [0.309, 7.407, 23.497], [2.722, 3.785, 17.67], [3.811, 7.408, 23.497], [2.042, 4.755, 20.296], [9.057, 8.552, 23.922], [5.452, 4.747, 20.343], [0.911, 8.134, 17.321], [0.132, 6.244, 17.919], [7.27, 5.566, 19.667], [0.311, 2.16, 23.491], [2.06, 6.108, 23.864], [3.815, 3.632, 22.099], [2.061, 0.861, 23.864], [0.309, 0.913, 21.908], [7.497, 5.697, 17.646], [6.95, 1.702, 19.848], [7.307, 7.408, 23.498], [3.959, 0.914, 17.338], [3.313, 2.525, 16.231], [2.06, 9.995, 22.392], [7.588, 7.315, 16.29], [3.64, 3.853, 19.559], [1.822, 9.751, 16.209], [9.958, 1.913, 18.768], [9.144, 3.052, 16.347], [1.768, 7.516, 19.55], [3.818, 0.913, 21.91], [2.06, 8.551, 23.92], [3.823, 0.478, 19.413], [2.449, 1.417, 14.219], [7.308, 0.914, 21.911], [0.313, 3.633, 22.097], [5.558, 8.554, 23.926], [2.064, 4.747, 22.386], [9.061, 6.11, 23.866], [5.563, 3.308, 23.912], [7.294, 8.828, 17.666], [5.59, 8.528, 13.098], [3.996, 8.957, 18.699], [1.986, 3.788, 13.171], [0.106, 4.554, 14.128], [10.123, 0.639, 14.844], [7.079, 3.392, 16.998], [8.863, 6.422, 14.883], [9.212, 9.154, 13.742], [2.22, 10.08, 20.363], [2.898, 4.342, 15.099], [0.332, 9.735, 18.473], [9.33, 2.696, 14.265], [9.645, 8.495, 16.33], [9.081, 0.247, 17.216], [0.315, 3.744, 17.78], [3.521, 8.02, 14.335], [7.123, 2.448, 14.589], [4.239, 9.06, 16.352], [5.948, 7.341, 19.864]]}, "structure_after_r2SCAN": {"cell_angstrom": [10.5, 10.5, 29.0], "elements": "O O Si O O O O O O Si Si O Si Si Si O O O Si O O O Si O O O Si Si O O Si O O O Si O Si O O Si O O O O O Si O Si O Si Si O O Si Si Si O O O O O Si O O O O Si Si O O O O Hf O O Hf Hf O O Hf O O O Hf O O O O O O O O O Hf O O O Hf Hf O O Hf O Hf O O Hf O Hf O Hf O O O Hf O Hf Hf O O O O O Hf Hf O Hf Hf Hf Hf O O O O O O Hf O O O O Hf O O O Dy O Dy O O Dy O Pr O O O Dy O Pr Pr O O Pr O", "tags": "01111011100000101111101111100001011011100010001001100011011011101101010121122121111122211211222211222111122221212111122222112112111111221122222211111111111111111111", "positions_angstrom": [[4.499, 5.243, 7.898], [0.843, 0.681, 10.497], [6.03, 2.927, 13.248], [1.981, 5.574, 11.514], [0.638, 7.237, 9.927], [5.368, 9.921, 7.728], [6.228, 4.486, 12.921], [6.022, 6.879, 9.157], [7.424, 5.401, 10.78], [0.792, 3.009, 8.549], [7.914, 2.068, 6.274], [8.447, 5.785, 8.408], [2.76, 0.124, 5.534], [0.438, 2.083, 5.764], [7.555, 6.467, 9.563], [2.792, 8.955, 5.121], [2.2, 2.411, 9.306], [8.439, 7.748, 9.944], [9.906, 6.406, 13.565], [5.663, 6.893, 12.126], [9.958, 9.099, 11.516], [0.823, 3.657, 5.379], [2.052, 6.954, 10.712], [6.5, 2.087, 11.97], [2.181, 8.226, 11.736], [8.719, 1.157, 11.042], [1.021, 0.773, 14.851], [3.788, 9.513, 7.922], [1.086, 4.467, 7.83], [6.609, 2.054, 5.269], [2.963, 7.455, 5.951], [3.365, 6.904, 9.741], [4.731, 3.863, 5.644], [6.922, 9.984, 11.933], [4.64, 5.987, 9.333], [4.02, 1.155, 5.115], [3.606, 1.293, 13.063], [9.595, 6.582, 11.985], [4.407, 2.704, 13.436], [8.201, 5.135, 6.951], [9.337, 1.757, 5.521], [6.716, 5.608, 6.382], [0.084, 2.588, 12.254], [8.079, 3.522, 6.978], [2.84, 0.066, 7.153], [6.01, 0.874, 8.144], [4.901, 4.922, 10.549], [5.057, 2.26, 5.802], [9.622, 5.495, 6.18], [10.205, 1.799, 10.885], [7.111, 0.848, 11.117], [3.342, 8.028, 7.428], [1.396, 0.926, 5.074], [5.08, 5.308, 6.369], [2.405, 0.954, 10.078], [6.034, 5.443, 11.63], [7.493, 1.018, 7.465], [3.22, 1.276, 11.501], [6.735, 1.642, 17.593], [1.676, 6.366, 5.968], [4.426, 10.641, 13.743], [1.796, 8.557, 13.291], [10.126, 2.896, 9.646], [4.261, 6.503, 5.571], [3.258, 10.169, 9.436], [0.571, 7.561, 13.875], [0.707, 5.04, 6.318], [9.825, 7.706, 10.796], [0.707, 1.94, 7.346], [1.138, 10.056, 13.522], [5.08, 1.998, 7.415], [6.267, 0.94, 9.728], [8.629, 5.171, 21.999], [4.522, 2.603, 19.308], [5.34, 10.679, 19.835], [3.378, 2.584, 23.105], [6.878, 2.585, 23.107], [6.869, 8.991, 14.527], [5.127, 6.533, 23.48], [3.379, 7.684, 19.396], [5.171, 7.264, 15.732], [3.654, 6.169, 18.162], [8.804, 5.333, 19.874], [6.848, 9.247, 19.294], [-0.126, 9.307, 21.723], [8.63, 3.729, 23.529], [3.377, 9.306, 21.72], [6.931, 3.926, 18.857], [8.34, 10.67, 19.839], [3.382, 6.585, 21.521], [2.337, 7.569, 16.382], [8.278, 7.809, 19.425], [6.872, 9.305, 21.722], [8.622, 10.419, 22.006], [6.876, 6.587, 21.521], [8.623, 1.285, 23.479], [1.005, 2.283, 15.8], [-0.435, 6.918, 19.483], [5.125, 10.423, 22.01], [6.882, 4.056, 21.713], [1.627, 3.726, 23.523], [0.092, 1.004, 19.428], [1.732, 2.293, 19.018], [3.645, 6.02, 16.075], [4.745, 4.15, 16.204], [-0.122, 6.587, 21.52], [5.13, 5.173, 21.998], [5.126, 1.288, 23.486], [-0.126, 7.83, 23.11], [2.452, 4.164, 17.284], [3.376, 7.831, 23.109], [1.618, 5.146, 19.878], [8.622, 8.975, 23.534], [5.025, 5.176, 19.966], [0.61, 8.437, 16.997], [-0.252, 6.548, 17.54], [6.857, 5.972, 19.283], [-0.124, 2.583, 23.103], [1.625, 6.531, 23.476], [3.38, 4.055, 21.711], [1.626, 1.284, 23.476], [-0.126, 1.336, 21.52], [7.105, 6.088, 17.291], [6.496, 2.104, 19.46], [6.872, 7.83, 23.11], [3.614, 1.302, 16.967], [3.094, 2.931, 15.856], [1.625, 10.418, 22.004], [7.412, 7.683, 15.958], [3.288, 4.308, 19.17], [1.501, 10.144, 15.958], [9.475, 2.19, 18.356], [8.911, 3.658, 16.058], [1.344, 7.888, 19.098], [3.383, 1.336, 21.522], [1.625, 8.974, 23.532], [3.349, 0.894, 19.016], [2.308, 1.697, 14.012], [6.873, 1.336, 21.523], [-0.122, 4.056, 21.709], [5.123, 8.978, 23.538], [1.629, 5.17, 21.998], [8.626, 6.533, 23.478], [5.128, 3.731, 23.524], [6.958, 9.229, 17.326], [5.363, 8.738, 13.013], [3.566, 9.371, 18.354], [1.759, 4.083, 12.876], [-0.084, 4.89, 13.811], [9.814, 0.904, 14.625], [6.834, 3.785, 16.67], [8.583, 6.772, 14.427], [8.995, 9.451, 13.448], [1.778, 10.461, 19.984], [2.713, 4.732, 14.698], [-0.139, 10.023, 18.1], [9.191, 3.028, 14.101], [9.292, 8.763, 15.993], [8.638, 0.506, 16.83], [0.108, 4.003, 17.564], [3.223, 8.333, 14.002], [6.982, 2.603, 14.505], [3.905, 9.465, 16.022], [5.521, 7.751, 19.485]]}, "notes_on_the_results": {"known_limit": "Where our DFT code holds a lanthanide's 4f shell in the core, it uses pslibrary's PAW files with an added f projector. That projector was set by agreement with VASP, so a repeat in VASP isn't wholly independent. "}, "run_times": ["melt and quench of 2 cells with the learned potential PET-MAD, 64 runs (164 atoms): 3,172 to 6,674 s each on 4 vCPUs (AMD EPYC, Intel Xeon).", "r²SCAN relaxation in our DFT code, 128 runs (164 atoms): 151 to 1,107 s each on 16 vCPUs (AMD EPYC, Intel Xeon).", "HSE06 single point in our DFT code, 4 runs (164 atoms): 592 to 872 s each on 16 vCPUs (AMD EPYC, Intel Xeon)."]}